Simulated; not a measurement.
{"formula": "Bi12SiO20", "space_group": "I23", "property": "an insulator's quasiparticle gap, as photoemission measures it", "method": {"name": "G₀W₀, starting from the crystal as relaxed in r²SCAN", "program": "dft", "settings": {"start": "r²SCAN"}, "as_run": ["G₀W₀ from r²SCAN, by the DFT code, on the structure that r²SCAN relaxed in the DFT code, with the screening's full dependence on frequency and without spin–orbit coupling or phonons."], "by_quantity": ["band gap, least direct gap: G₀W₀ from r²SCAN"], "in_general": "One step of many-body perturbation theory corrects a starting functional's band edges for screened exchange and correlation. Excitons, phonons and spin–orbit coupling, which usually lower absorption edges, are left out. Started from r²SCAN it averaged 0.1 eV above 24 simple solids' measured gaps, and started from HSE06 0.3, scattering by 0.2. From r²SCAN, shallow filled d levels left gaps too narrow, by 1.4 eV in CuCl and 0.5 in ZnO, probably partly because our basis is incomplete. The DFT code calculates the quasiparticle levels. Our own scripts extrapolate them in plane waves and k-points, interpolate the corrections onto the crystal's denser bands, and for heavy atoms may estimate spin–orbit coupling from its effect in r²SCAN."}, "notes": ["G₀W₀ from r²SCAN, by the DFT code, on the structure that r²SCAN relaxed in the DFT code, with the screening's full dependence on frequency and without spin–orbit coupling or phonons."], "structure": {"cell": {"a": 10.147}, "sites": [["Bi", "24f", 0.0162, 0.1759, 0.3178], ["Si", "2a", 0, 0, 0], ["O", "8c", 0.1972, 0.1972, 0.1972], ["O", "8c", 0.4061, 0.4061, 0.4061], ["O", "24f", 0.0136, 0.3667, 0.7503]], "relaxed_in": "r²SCAN", "starting_structure": "a measured one from the Crystallography Open Database"}, "values": {"band_gap_by_G₀W₀_from_r²SCAN_in_eV": 3.83, "least_direct_gap_by_G₀W₀_from_r²SCAN_in_eV": 4.14, "excess_of_the_least_direct_gap_over_the_band_gap_by_G₀W₀_from_r²SCAN_in_eV": 0.31}, "notes_on_the_results": {"notes": ["Band gap by G₀W₀: 3.83 eV, indirect, from Γ to H. The least direct gap is 4.14 eV, at a point near k = (0.6, 0, 0). Here k is in the reciprocal axes of the conventional cell.", "In r²SCAN, G₀W₀'s two edge states lie 2.92 eV apart. With bare exact exchange in place of r²SCAN's exchange and correlation they would lie 10.4 eV apart, so screening takes back 6.6 eV. The quasiparticles' weights Z are 0.76 at the top and 0.82 at the bottom.", "Convergence: 16 k-points, with the screening and the empty bands cut off at 100 eV, give an unconverged 3.40 eV. Extrapolating the mesh, from 8 and 16 points, changes that by 0.00 eV. Extrapolating the basis, by runs with harder PAW files and cutoffs of up to 260 eV on a coarser mesh, and by a remainder that is fitted to higher cutoffs in small cells, changes it by +0.44 eV. The numerical error is about ±0.10 eV, mostly from the basis.", "Spin–orbit coupling narrows r²SCAN's gap by 0.35 eV, and with its effect on each edge G₀W₀ would give about 3.48 eV."], "on_the_method": {"caveats": ["The numerical error is about ±0.10 eV, mostly from the basis."], "uncertainty_of_the_calculation": {"band gap": "0.1 eV"}}}, "run_times": {"this_calculation": ["G₀W₀@r²SCAN quasiparticle energies with their ground state, 4 runs (33 atoms): from 53 s (1 k-point, 1,476 bands, 105 eV screening cutoff) to 12 min (16 k-points, 1,338 bands, 100 eV screening cutoff) on 16 vCPUs, summing to 23 min.", "G₀W₀@r²SCAN quasiparticle energies with their ground state (33 atoms, 1 k-point, 1,338 bands, 100 eV screening cutoff): 3.8 min on 4 vCPUs (Intel Xeon).", "G₀W₀@r²SCAN quasiparticle energies with their ground state (33 atoms, 1 k-point, 5,173 bands, 260 eV screening cutoff): 8.5 min on 60 vCPUs (AMD EPYC).", "r²SCAN single point with band energies, 2 runs (33 atoms, 3×3×3 k-mesh): 22 s (bands at 1 k-point) and 26 s (bands at 2 k-points) on 4 vCPUs (Intel Xeon).", "r²SCAN+SOC single point with band energies (33 atoms, 3×3×3 k-mesh, with a search for the band edges over many further k-points): 24 min on 16 vCPUs (Intel Xeon).", "Together these used 21 vCPU-hours."]}}